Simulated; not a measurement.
{"material": "amorphous SiO₂/largely crystalline HfO₂ with an oxide layer of 50% Ge and 50% Sr, at 3.6×10¹⁴ cations/cm²", "family": "thinner and thicker dipole layers between amorphous silica and largely crystalline hafnia", "design": {"dopant": "Sr", "codopant": "Ge", "share": 50, "cations": 4}, "added_cations_1e14_per_cm2": {"Ge": 1.81, "Sr": 1.81}, "method": "Learned potentials made this structure. NEP89 quenched the two films, and PET-MAD relaxed them, and then, with every mass set to 25 u, melted the middle of the stack at 5000 K, held it at 3200 K for 4.5 ps, cooled it to 1400 K in 9 ps and then to 100 K, and relaxed it. r²SCAN at 500 eV (PAW, Γ point, dipole correction) then relaxed it for up to 12 steps, towards 0.12 eV/Å. Atoms tagged 0 stayed where the potentials put them, and those tagged 2 moved as one body. The undoped stacks' and crystalline oxides' values were calculated beforehand in the DFT code, with the same PAW files. A threshold shift is the vacuum step of a blank, which is the same stack with a layer of HfO₂, less this stack's. The blank's layer has as many cations as this one. What HSE06 adds to the blank is taken from a blank with eight. No cell was tested for whether bonds still join the silica to the hafnia.", "check_against_measurements": "At this dose the method failed its check. With La, Al and Y, mean shifts from the blank were 0.165 V off, where predicting no shift gives 0.166, though the three came out in the measured order. From the stack with no layer, which wasn't the check's zero, they were 0.05 V off. The measured values were interpolated or scaled from other doses, and the other elements and quantities are unchecked at this one. No measured shift was compared for Ge. Measured with Sr alone, in other stacks: the most negative of five caps of unknown dose (Kirsch et al., Applied Physics Letters, 2008), whose shifts were 0.25 to 0.6 V in size (Sivasubramani et al., VLSI Symposium 2007).", "limits": "There is no silicon channel, gate metal or fixed charge, and the layer was put at the interface by hand. The potentials have no explicit long-range electrostatics. PET-MAD's energies favour large dipoles more than r²SCAN's do, so it probably exaggerates differences between layers. The slab's free faces can set its gap. The melt's height is fixed by an assumed volume for each oxide, which the added thickness mostly repeats.", "note": "This is one small glass. Its step scatters from glass to glass by 0.6 to 1.2 V, depending on the layer, so only the mean of many is a prediction. A state's shares are as the DFT code divides it among the atoms, and another division would give other shares.", "zero_of_the_shifts": "The blank only adds HfO₂ to HfO₂, which should shift nothing, yet its vacuum step lies 0.21 ± 0.05 V from that of the stack with no layer, for an unknown cause. So the zero of these shifts is unsure by about that much, and those from the blank were mostly more negative than the measured ones.", "threshold_shift_of_all_cells_V": {"mean": -0.44, "standard_error": 0.072, "cells": 128, "mean_from_the_stack_with_no_layer": -0.226}, "r2SCAN": {"vacuum_step_hafnia_less_silica_eV": 0.351, "slab_gap_eV": 3.156, "highest_filled_state_shares": {"Si": 0.0, "O": 0.95, "Hf": 0.04, "Sr": 0.0, "Ge": 0.0}, "lowest_empty_state_shares": {"Si": 0.28, "O": 0.61, "Hf": 0.01, "Sr": 0.02, "Ge": 0.08}, "threshold_shift_V": -1.532, "largest_force_left_eV_per_angstrom": 0.489, "dopants": {"Ge": {"effective_coordination_number": 3.86, "oxygen_bond_angstrom": 1.752, "share_of_its_oxygens_on_Si": 0.38, "share_of_its_oxygens_on_Hf": 0.5}, "Sr": {"effective_coordination_number": 4.33, "oxygen_bond_angstrom": 2.484, "share_of_its_oxygens_on_Si": 0.44, "share_of_its_oxygens_on_Hf": 0.56}}, "Si_O_Si_bridges": 46, "oxygens_on_one_Si": 4, "O_O_bonds": 0}, "structure_from_the_learned_potentials": {"cell_angstrom": [10.5, 10.5, 28.0], "elements": "Si O O O O O O O O O Si Si O Si O O O O O Si O O Si Si Si O O Si O O O O O Si Si Si Si O O O Si O Si O O Si O Si O O O O O O O Si Si O O Si O Si Si O O Si O O O O O Si Hf Hf O Hf Hf O O O Hf O Hf O O O O O O O O O O O Hf Hf O O O O O O O O O O O Hf O O O Hf O Hf Hf O Hf O O Hf O Hf Hf O O Hf O O Hf O O Hf Hf O Hf O O O Hf O Hf O O Hf Sr O Ge O Sr Ge O O O O", "tags": "0100100000001111101000011001101000111101010101101010101100100110000111101112121222122222222111221122211212211212121112121222111221112121111212211111111111", "positions_angstrom": [[1.001, 0.464, 6.343], [0.627, 9.272, 10.186], [0.733, 9.462, 5.716], [10.414, 1.648, 6.001], [2.593, 8.975, 11.896], [9.079, 9.995, 8.68], [3.467, 5.588, 7.555], [7.79, 6.24, 5.355], [2.524, 7.428, 5.73], [0.857, 7.606, 7.668], [3.625, 1.691, 6.807], [9.263, 5.832, 5.938], [8.683, 1.391, 12.682], [4.061, 9.587, 11.708], [6.22, 1.831, 12.662], [7.591, 3.871, 12.344], [7.027, 6.54, 11.823], [1.061, 4.887, 7.904], [0.821, 1.777, 12.599], [0.24, 6.236, 8.298], [2.949, 3.075, 7.293], [9.174, 3.035, 8.034], [0.988, 7.881, 6.065], [7.916, 5.214, 11.481], [3.628, 2.917, 10.552], [4.939, 6.402, 5.407], [7.831, 2.153, 5.977], [0.845, 2.354, 11.089], [10.495, 6.264, 9.848], [4.55, 7.909, 7.487], [4.89, 2.078, 9.978], [6.599, 3.22, 8.034], [0.977, 0.293, 7.949], [2.572, 4.368, 8.167], [7.578, 2.276, 11.89], [0.046, 10.492, 9.25], [0.252, 5.666, 11.306], [7.371, 8.945, 10.538], [10.41, 6.859, 5.345], [5.197, 8.464, 12.076], [3.802, 6.824, 6.522], [7.762, 2.296, 10.278], [9.294, 2.764, 6.411], [7.961, 4.786, 9.898], [5.089, 1.95, 6.139], [6.297, 7.814, 11.077], [3.181, 4.223, 9.686], [7.906, 3.385, 9.012], [2.291, 2.016, 10.459], [3.947, 0.714, 8.04], [4.069, 0.465, 12.514], [9.305, 6.053, 7.562], [10.399, 1.38, 10.155], [6.349, 5.993, 7.517], [0.634, 4.037, 11.166], [4.608, 1.894, 13.022], [7.565, 9.588, 9.011], [6.233, 4.165, 5.58], [1.008, 6.998, 11.932], [6.339, 5.727, 5.91], [6.504, 0.295, 8.785], [4.978, 0.624, 9.243], [1.041, 8.657, 11.651], [2.498, 0.951, 5.895], [7.126, 8.416, 7.992], [6.422, 2.822, 6.448], [9.533, 4.225, 5.685], [9.35, 5.68, 12.115], [5.598, 7.149, 9.786], [3.988, 3.138, 12.12], [4.424, 9.931, 10.167], [5.906, 7.376, 8.222], [1.97, 2.758, 18.382], [8.921, 2.888, 18.515], [5.424, 9.791, 17.04], [8.845, 7.087, 22.226], [5.191, 8.292, 18.558], [1.842, 8.341, 20.642], [3.528, 9.447, 18.99], [1.845, 0.366, 20.837], [3.594, 9.753, 21.126], [5.344, 8.341, 20.644], [7.312, 5.534, 17.138], [0.097, 5.937, 22.65], [3.594, 3.13, 22.597], [8.844, 5.614, 20.84], [0.094, 8.377, 22.599], [5.343, 3.09, 20.64], [7.09, 3.129, 22.596], [7.094, 8.379, 22.601], [3.596, 0.69, 22.65], [1.441, 9.372, 16.877], [3.678, 6.911, 18.875], [8.786, 9.603, 17.028], [3.594, 4.502, 21.125], [0.094, 9.752, 21.128], [1.896, 4.277, 17.067], [6.526, 8.676, 14.659], [0.095, 3.128, 22.595], [7.093, 0.69, 22.655], [1.845, 3.092, 20.641], [7.082, 9.52, 19.038], [0.106, 4.239, 19.016], [3.595, 5.939, 22.653], [9.09, 6.82, 16.837], [8.843, 8.341, 20.644], [5.346, 0.366, 20.836], [0.126, 0.299, 16.952], [7.256, 5.428, 15.189], [5.343, 5.616, 20.837], [5.838, 1.822, 16.697], [7.094, 9.752, 21.13], [1.949, 1.498, 16.625], [1.846, 7.086, 22.224], [5.446, 3.016, 18.484], [8.638, 1.668, 16.847], [7.186, 0.39, 17.498], [8.843, 0.365, 20.841], [3.62, 4.214, 18.988], [5.345, 1.837, 22.224], [6.967, 7.15, 18.298], [8.844, 1.837, 22.225], [5.344, 7.087, 22.226], [7.093, 5.94, 22.65], [4.695, 7.324, 16.564], [3.874, 0.974, 16.248], [7.125, 1.761, 18.941], [0.095, 0.689, 22.651], [1.845, 1.838, 22.224], [0.076, 6.999, 18.887], [0.043, 9.538, 18.979], [1.801, 8.284, 18.478], [7.093, 4.503, 21.125], [0.173, 1.738, 18.478], [0.095, 4.502, 21.125], [5.363, 4.576, 17.093], [7.199, 4.292, 18.917], [8.993, 4.28, 17.01], [8.878, 8.197, 18.48], [1.847, 5.616, 20.834], [0.182, 5.584, 17.496], [3.59, 8.38, 22.596], [8.843, 3.091, 20.642], [3.542, 5.606, 17.42], [8.378, 7.369, 14.445], [3.787, 9.797, 15.099], [10.202, 0.599, 13.268], [3.808, 1.794, 18.243], [7.312, 3.022, 15.058], [5.086, 8.729, 15.54], [0.009, 9.412, 12.696], [1.836, 6.735, 17.04], [4.336, 2.108, 14.573], [10.193, 0.497, 14.938]]}, "structure_after_r2SCAN": {"cell_angstrom": [10.5, 10.5, 28.0], "elements": "Si O O O O O O O O O Si Si O Si O O O O O Si O O Si Si Si O O Si O O O O O Si Si Si Si O O O Si O Si O O Si O Si O O O O O O O Si Si O O Si O Si Si O O Si O O O O O Si Hf Hf O Hf Hf O O O Hf O Hf O O O O O O O O O O O Hf Hf O O O O O O O O O O O Hf O O O Hf O Hf Hf O Hf O O Hf O Hf Hf O O Hf O O Hf O O Hf Hf O Hf O O O Hf O Hf O O Hf Sr O Ge O Sr Ge O O O O", "tags": "0100100000001111101000011001101000111101010101101010101100100110000111101112121222122222222111221122211212211212121112121222111221112121111212211111111111", "positions_angstrom": [[1.001, 0.464, 6.343], [0.65, 9.265, 10.141], [0.733, 9.462, 5.716], [10.414, 1.648, 6.001], [2.595, 8.951, 11.864], [9.079, 9.995, 8.68], [3.467, 5.588, 7.555], [7.79, 6.24, 5.355], [2.524, 7.428, 5.73], [0.857, 7.606, 7.668], [3.625, 1.691, 6.807], [9.263, 5.832, 5.938], [8.753, 1.429, 12.709], [4.054, 9.602, 11.726], [6.232, 1.699, 12.47], [7.527, 3.832, 12.304], [6.997, 6.509, 11.779], [1.061, 4.887, 7.904], [0.879, 1.887, 12.505], [0.24, 6.236, 8.298], [2.949, 3.075, 7.293], [9.174, 3.035, 8.034], [0.988, 7.881, 6.065], [7.879, 5.189, 11.475], [3.661, 2.938, 10.52], [4.939, 6.402, 5.407], [7.831, 2.153, 5.977], [0.881, 2.405, 10.994], [10.504, 6.326, 9.841], [4.55, 7.909, 7.487], [4.915, 2.119, 9.912], [6.599, 3.22, 8.034], [0.977, 0.293, 7.949], [2.572, 4.368, 8.167], [7.619, 2.223, 11.863], [0.046, 10.491, 9.246], [0.237, 5.683, 11.283], [7.383, 8.943, 10.532], [10.41, 6.859, 5.345], [5.184, 8.474, 12.078], [3.802, 6.824, 6.522], [7.834, 2.28, 10.252], [9.294, 2.764, 6.411], [7.948, 4.783, 9.881], [5.089, 1.95, 6.139], [6.303, 7.828, 11.099], [3.217, 4.264, 9.672], [7.906, 3.385, 9.012], [2.317, 2.053, 10.353], [3.947, 0.714, 8.04], [4.0, 0.494, 12.504], [9.305, 6.053, 7.562], [10.422, 1.39, 10.114], [6.349, 5.993, 7.517], [0.678, 4.088, 11.065], [4.673, 1.869, 12.975], [7.565, 9.588, 9.011], [6.233, 4.165, 5.58], [0.912, 7.04, 11.969], [6.339, 5.727, 5.91], [6.504, 0.295, 8.785], [4.982, 0.639, 9.246], [1.036, 8.688, 11.626], [2.498, 0.951, 5.895], [7.126, 8.416, 7.992], [6.422, 2.822, 6.448], [9.533, 4.225, 5.685], [9.333, 5.622, 12.068], [5.593, 7.187, 9.784], [4.029, 3.125, 12.083], [4.432, 9.968, 10.189], [5.906, 7.376, 8.222], [2.544, 3.232, 18.175], [9.541, 3.268, 18.278], [6.428, 9.808, 16.732], [9.575, 7.456, 21.986], [5.991, 8.563, 18.338], [2.571, 8.71, 20.402], [4.364, 9.828, 18.702], [2.574, 0.736, 20.596], [4.324, 10.122, 20.885], [6.074, 8.71, 20.404], [8.013, 5.849, 16.918], [0.827, 6.306, 22.409], [4.324, 3.499, 22.356], [9.574, 5.984, 20.6], [0.824, 8.746, 22.358], [6.072, 3.46, 20.4], [7.82, 3.498, 22.356], [7.823, 8.749, 22.361], [4.325, 1.059, 22.41], [2.516, 10.095, 16.791], [4.376, 7.285, 18.623], [9.502, 9.982, 16.869], [4.324, 4.871, 20.885], [0.824, 10.121, 20.888], [2.587, 4.744, 16.803], [7.169, 8.785, 14.165], [0.825, 3.498, 22.354], [7.823, 1.059, 22.415], [2.574, 3.461, 20.4], [7.814, 9.86, 18.825], [0.87, 4.621, 18.77], [4.325, 6.308, 22.412], [9.764, 7.211, 16.579], [9.573, 8.71, 20.404], [6.076, 0.735, 20.596], [0.795, 0.691, 16.859], [7.871, 5.696, 14.978], [6.073, 5.985, 20.597], [6.254, 1.917, 16.604], [7.824, 10.121, 20.89], [2.416, 2.043, 16.381], [2.576, 7.456, 21.984], [6.029, 3.26, 18.276], [9.234, 2.078, 16.608], [7.858, 0.741, 17.279], [9.573, 0.734, 20.601], [4.315, 4.591, 18.735], [6.075, 2.206, 21.984], [7.732, 7.424, 18.168], [9.574, 2.207, 21.985], [6.074, 7.456, 21.986], [7.822, 6.31, 22.41], [5.531, 7.462, 16.3], [4.136, 1.016, 16.3], [7.777, 2.11, 18.723], [0.825, 1.059, 22.41], [2.575, 2.208, 21.983], [0.803, 7.393, 18.645], [0.818, 9.896, 18.661], [2.602, 8.686, 18.258], [7.823, 4.872, 20.885], [0.777, 2.11, 18.336], [0.825, 4.872, 20.884], [6.032, 4.752, 16.804], [7.837, 4.62, 18.66], [9.728, 4.718, 16.861], [9.569, 8.544, 18.26], [2.577, 5.986, 20.593], [0.894, 6.002, 17.263], [4.32, 8.75, 22.355], [9.573, 3.46, 20.401], [4.245, 5.981, 17.162], [9.094, 7.555, 14.18], [4.518, 9.93, 14.975], [10.327, 0.702, 13.245], [4.278, 2.121, 18.125], [7.077, 3.44, 14.865], [5.88, 8.908, 15.263], [0.005, 9.493, 12.619], [2.563, 7.226, 16.779], [4.583, 2.19, 14.512], [10.802, 0.55, 14.837]]}, "run_times": ["melt and quench of 2 cells with the learned potential PET-MAD, 64 runs (154 atoms): 1,842 to 5,367 s each on 4 vCPUs (AMD EPYC, Intel Xeon).", "r²SCAN relaxation, 128 runs (154 atoms): 109 to 813 s each on 16 vCPUs (AMD EPYC, Intel Xeon).", "HSE06 single point, 4 runs (154 atoms): 447 to 645 s each on 16 vCPUs (AMD EPYC)."]}